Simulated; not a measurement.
{"formula": "Ca2NiMnCm2O8", "space_group": "Cm", "property": "relaxed structure and formation energy", "method": {"name": "r²SCAN+U (U = 2.4 eV on Ni and 1.7 eV on Mn)", "program": "dft", "known_error": "On oxides and halides with a U in our tests, it missed measured formation enthalpies by 0.03 eV per atom and volumes by 1% on average."}, "notes": ["DFT took every step of the relaxation. No distortion of lower symmetry was looked for, except any that an order of spins or orbitals brings, so the crystal may be unstable against one.", "The values with spin–orbit coupling rest on a further run, with no atom moved and the spins started along c. All the others leave it out. With Pa to Cm we haven't tested the coupling's effect on the formation energy against measurement, and it can differ much between functionals and between programs.", "The hull is built from a list of measured and predicted phases of these elements, in the same method. Most of those were relaxed by a learned potential and then loosely by DFT, which in a few left the potential's cell as it was.", "The energies of the metals with a U, and of O₂, F₂ and Cl₂, each have a shift that is fitted to measured formation enthalpies.", "The density takes Cm's mass number as 247.", "A label such as Ca1 counts that element's sites, in the structure's order.", "Our list of phases has no other structure of this formula, so none was compared.", "Nearly all the compounds of Cm from which the hull is built are copies of like elements' compounds, so a missing competing phase is likelier than usual.", "Curium has no stable isotope, so this crystal is radioactive.", "Its gap is called direct or indirect in the zone of the magnetic cell, which is twice as large as the crystal's primitive cell and folds its bands.", "In our tests on oxides, the gap in r²SCAN with a U missed measured ones by 0.5 eV on average, and was about as often too wide as too narrow.", "With spin–orbit coupling a gap in r²SCAN+U is usually too narrow, so it needn't be nearer the real one than the gap without.", "r²SCAN+U can choose the wrong magnetic order, or give one to a crystal that really has none."], "caution": "Some of these results are doubtful; see the notes after them.", "values": {"formation_energy_eV_per_atom": -2.84, "energy_above_hull_meV_per_atom": 34, "band_gap_eV": 1.9, "gap_is_direct": true, "least_direct_gap_eV": 1.9, "density_g_per_cm3": 7.86, "volume_Å3_per_atom": 12.31, "magnetic_order": "antiferromagnetic", "kind_of_order_is_decided_in_this_method": true, "net_moment_μB_per_formula_unit": 0.0, "formation_energy_with_spin_orbit_eV_per_atom": -2.829, "band_gap_with_spin_orbit_eV": 1.7, "dimensions_of_bonding": 3, "is_polar": true, "nearest_neighbours_Å": {"Mn–O": 1.86, "Ni–O": 1.98, "Ca–O": 2.21, "Cm–O": 2.23}, "neighbours": {"Ca1 and Ca2": "8 O at 2.21 to 2.69 Å [more O from 3.13 Å]", "Ni": "6 O at 1.98 to 2.12 Å [NiO₆ octahedron, angles 85 to 94°]", "Mn": "6 O (4 at 1.86, 1 at 1.93 and 1 at 2.02 Å) [MnO₆ octahedron]", "Cm1 and Cm2": "8 O at 2.23 to 2.69 Å [1 more O at 3.16 to 3.24 Å]", "O1": "1 Mn at 1.93 Å, 2 Ca at 2.32 and 2.40 Å and 2 Cm at 2.67 Å", "O2": "1 Ni at 2.05 Å, 2 Ca at 2.21 and 2.33 Å and 2 Cm at 2.69 Å", "O3": "1 Ni at 2.12 Å, 2 Cm at 2.23 and 2.34 Å and 2 Ca at 2.69 Å", "O4": "1 Mn at 2.02 Å, 2 Cm at 2.32 and 2.40 Å and 2 Ca at 2.67 Å", "O5 and O6": "1 Mn at 1.86 Å, 1 Ni at 1.98 to 1.99 Å (Mn–O–Ni 167°), 2 Cm at 2.44 to 2.65 Å and 2 Ca at 2.47 to 2.69 Å"}, "shortest_distances_of_other_pairs_Å": {"Ca–Ni": 3.1, "Ni–Cm": 3.11, "Mn–Cm": 3.11, "Ca–Mn": 3.16, "Ca–Cm": 3.34, "Ca–Ca": 3.7, "Cm–Cm": 3.79, "Ni–Mn": 3.82}, "lowest_mixture_of_other_formulas": [{"formula": "NiMnCm2O6", "space_group": "P2_1/c", "share_of_atoms": 0.714, "formation_energy_eV_per_atom": -2.706, "structure_is_by_analogy": true}, {"formula": "CaO", "space_group": "Fm-3m", "share_of_atoms": 0.286, "formation_energy_eV_per_atom": -3.293, "structure_is_from": "the Materials Project"}], "energy_above_that_mixture_meV_per_atom": 34}, "structure": {"cell": {"a": 11.813, "b": 5.293, "c": 5.512, "beta": 90.46}, "sites": [["Ca", "2a", 0, 0, 0], ["Ca", "2a", 0.2131, 0, 0.5107], ["Ni", "2a", 0.3555, 0, 0.9858], ["Mn", "2a", 0.8581, 0, 0.4865], ["Cm", "2a", 0.4958, 0, 0.4661], ["Cm", "2a", 0.7177, 0, 0.9731], ["O", "2a", 0.0198, 0, 0.4346], ["O", "2a", 0.1838, 0, 0.929], ["O", "2a", 0.5326, 0, 0.0495], ["O", "2a", 0.6893, 0, 0.5423], ["O", "4b", 0.3391, 0.2534, 0.2488], ["O", "4b", 0.3748, 0.2551, 0.7269]], "relaxed_in": "r²SCAN+U (U = 2.4 eV on Ni and 1.7 eV on Mn)", "before_relaxation": {"source": "a guess, made by putting other elements into another crystal's structure, with its cell estimated from like compounds, by learned potentials and a fit to DFT's volumes", "space_group": "Cm", "cell": {"a": 11.664, "b": 5.275, "c": 5.539, "beta": 90.48}, "sites": [["Ca", "2a", 0, 0, 0], ["Ca", "2a", 0.2112, 0, 0.5088], ["Ni", "2a", 0.3558, 0, 0.9844], ["Mn", "2a", 0.8569, 0, 0.4849], ["Cm", "2a", 0.4938, 0, 0.4614], ["Cm", "2a", 0.7179, 0, 0.9684], ["O", "2a", 0.0185, 0, 0.4285], ["O", "2a", 0.1846, 0, 0.9237], ["O", "2a", 0.5353, 0, 0.058], ["O", "2a", 0.6848, 0, 0.5501], ["O", "4b", 0.3349, 0.2537, 0.2459], ["O", "4b", 0.377, 0.2535, 0.7249]]}}, "notes_on_the_results": {"notes": ["Through its 8 O, Ca1 shares faces with 2 Ni, 1 Mn and 3 Cm, edges with 1 Mn and 2 Cm, and corners with 8 Ca, 1 Ni and 2 Cm. Through its 8 O, Ca2 shares faces with 1 Ni, 2 Mn and 3 Cm, edges with 1 Ni and 2 Cm, and corners with 8 Ca, 1 Mn and 2 Cm. Through its 6 O, Ni shares faces with 3 Ca and 3 Cm, edges with 1 Ca and 1 Cm, and corners with 1 Ca, 4 Mn and 1 Cm. Through its 6 O, Mn shares faces with 3 Ca and 3 Cm, edges with 1 Ca and 1 Cm, and corners with 1 Ca, 4 Ni and 1 Cm. Through its 8 O, Cm1 shares faces with 3 Ca, 1 Ni and 2 Mn, edges with 2 Ca and 1 Ni, and corners with 2 Ca, 1 Mn and 8 Cm. Through its 8 O, Cm2 shares faces with 3 Ca, 2 Ni and 1 Mn, edges with 2 Ca and 1 Mn, and corners with 2 Ca, 1 Ni and 8 Cm.", "The formation energy is relative to fcc Ca, Ni's fitted energy, Mn's fitted energy, antiferromagnetic distorted double hcp Cm and O₂'s fitted energy.", "The relaxed crystal is itself among the listed phases, one built by analogy with a form of Ca₂Gd₂NiMnO₈.", "Occupations of the d shells' natural orbitals, out of 1 for each spin, with U = 1.7 eV on Mn and 2.4 eV on Ni: Ni, majority 1.00, 0.99 × 2, 0.98, 0.97 and minority 0.99 × 3, 0.18, 0.16; Mn, majority 0.99 × 3, 0.52, 0.51 and minority 0.30 × 2, 0.15, 0.13 × 2.", "Its band edges weren't searched for again with spin–orbit coupling, so its gap with that may be too wide."]}, "run_times": {"relaxation_and_ground_state": ["r²SCAN+U single point, 25 runs (spin-polarised): from 58 s (14 atoms, 36 k-points, light settings) to 3.4 min (28 atoms, 24 k-points, light settings) on 4 vCPUs (Intel Xeon), summing to 40 min.", "r²SCAN+U single point, 17 runs (spin-polarised): from 10 s (28 atoms, 18 k-points, light settings) to 2.3 min (28 atoms, 120 k-points) on 16 vCPUs, summing to 11 min.", "r²SCAN+U relaxation, 2 runs (14 atoms, spin-polarised): 90 s (240 k-points, 6 steps) and 2.5 min (50 k-points, 8 steps) on 16 vCPUs.", "r²SCAN+U single point with band energies, 3 runs (28 atoms, spin-polarised): from 73 s (18 k-points, bands at 11 k-points) to 5.5 min (120 k-points, bands at 89 k-points) on 16 vCPUs (Intel Xeon), summing to 9.3 min.", "r²SCAN+U+SOC single point with band energies (28 atoms, 18 k-points, bands at 11 k-points): 5.4 min on 16 vCPUs (Intel Xeon).", "Together these used 11 vCPU-hours."]}}